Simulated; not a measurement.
{"series": "the step X–H + H in a bond of the channel → bare X + H₂, in a cell of charge −1 (X is the site's own atom), at the dangling bonds in a stack of GeO₂ on Ge(001)", "what_changes": "the site", "about": "These values are gathered from the members' own records, and the series may have further members that aren't given here. A pair of members is compared in the methods that have both. The methods disagree on it if two put it in opposite orders, each by more than any stated margin, and it's otherwise too close to tell if one is within that margin. Signs are counted likewise. A percentage is null where the mean size is within the margin. Agreement between methods doesn't show that they're right.", "quantities": [{"quantity": "the barrier from the start, in eV", "methods_and_checks": ["Plane-wave PAW DFT, with waves that fade out about a cutoff of 510 eV and end at 561, the one k-point (¼, ¼, ¼) and 0.01 eV of Gaussian smearing. A learned potential proposed each route, and r²SCAN and HSE06 each relaxed its ends and its elastic band, unless a member's note says otherwise. The other hybrids are single points on HSE06's path, and the other functionals on r²SCAN's. Each member has its own lowest route, so the partner atoms can differ, as well as what the series changes. A route has a start and an end. Each is this route's own local minimum, with the reactants or the products side by side, and their lowest form can lie well under it. A site alone was relaxed once from the clean stack's structure, with no search for lower forms. Against 10 measured activation energies of H₂'s reaction with dangling bonds and of the H's loss, with zero-point terms, HSE06 was 0.35 eV off on average (16% of their size). That missed our marks, but beat predicting no change between like cases. The others' mean misses were: HISS 0.36 eV (17%), r²SCAN 0.39 eV (18%). At the Si and Ge of a channel, its barriers counted from H₂ in the gas were on average 0.33 eV too low (21%), and its energies to free an H atom 0.48 eV too high (18%). Some of the measured barriers count from H₂ dissolved in the oxide, which could move that first error by 0.1 eV (6%) either way. Those are all in Si, SiGe, SiC or SiO₂, and no other material's, passivant's or step's energy was checked. For GeO₂ on Ge(001), the HSE06 barrier for holes from Ge into amorphous GeO₂, as a mean over its interfaces, is 0.64 eV (16%) under the median of 3 laboratories' measurements, which span 0.9 eV. "], "members": [{"member": "a dangling bond on Ge, backed by three Ge, at H102, 1.5 Å into the Ge from interface 2, Ge(001) under GeO₂", "note": "In HSE06 and r²SCAN H195 starts on Ge128 alone, and not midway in a bond. In HSE06 and r²SCAN an atom over 5 Å away moves by over 0.4 Å between the ends, so the energies may include a change in the stack itself. In r²SCAN the program warned that an end may lie above its minimum, which would make the barrier from it too low. In r²SCAN another route's end, with the products placed otherwise, lies 0.38 eV under this one's, so the barrier from there is that much higher.", "HSE06": 1.34, "HISS": 1.68, "r²SCAN": 1.22}, {"member": "a dangling bond on Ge, backed by three Ge, at H98, 0.9 Å into the Ge from interface 1, Ge(001) under GeO₂", "note": "In HSE06 and r²SCAN H195 starts on Ge96 alone, and not midway in a bond.", "HSE06": 0.55, "HISS": 0.67, "r²SCAN": 0.49}, {"member": "a dangling bond on Ge, backed by two Ge and one O, at H99, 0.9 Å into the Ge from interface 1, Ge(001) under GeO₂", "note": "In HSE06 and r²SCAN H195 starts on Ge90 alone, and not midway in a bond.", "HSE06": 0.84, "HISS": 1.04, "r²SCAN": 0.75}], "agreement": {"margin": 0.05, "all methods": {"on_each_member's_sign": {"agree": 3, "disagree": 0}, "on_each_pair's_order": {"agree": 3, "disagree": 0}}, "HISS against HSE06": {"on_each_member's_sign": {"agree": 3, "disagree": 0}, "on_each_pair's_order": {"agree": 3, "disagree": 0}, "mean_difference": 0.22, "mean_absolute_difference_as_percent_of_the_mean_size": 24.2, "mean_absolute_difference_in_changes_between_members_as_percent_of_their_mean_size": 27.8}, "r²SCAN against HSE06": {"on_each_member's_sign": {"agree": 3, "disagree": 0}, "on_each_pair's_order": {"agree": 3, "disagree": 0}, "mean_difference": -0.09, "mean_absolute_difference_as_percent_of_the_mean_size": 9.9, "mean_absolute_difference_in_changes_between_members_as_percent_of_their_mean_size": 7.6}}}, {"quantity": "the reverse barrier, in eV", "methods_and_checks": ["Plane-wave PAW DFT, with waves that fade out about a cutoff of 510 eV and end at 561, the one k-point (¼, ¼, ¼) and 0.01 eV of Gaussian smearing. A learned potential proposed each route, and r²SCAN and HSE06 each relaxed its ends and its elastic band, unless a member's note says otherwise. The other hybrids are single points on HSE06's path, and the other functionals on r²SCAN's. Each member has its own lowest route, so the partner atoms can differ, as well as what the series changes. A route has a start and an end. Each is this route's own local minimum, with the reactants or the products side by side, and their lowest form can lie well under it. A site alone was relaxed once from the clean stack's structure, with no search for lower forms. Against 10 measured activation energies of H₂'s reaction with dangling bonds and of the H's loss, with zero-point terms, HSE06 was 0.35 eV off on average (16% of their size). That missed our marks, but beat predicting no change between like cases. The others' mean misses were: HISS 0.36 eV (17%), r²SCAN 0.39 eV (18%). At the Si and Ge of a channel, its barriers counted from H₂ in the gas were on average 0.33 eV too low (21%), and its energies to free an H atom 0.48 eV too high (18%). Some of the measured barriers count from H₂ dissolved in the oxide, which could move that first error by 0.1 eV (6%) either way. Those are all in Si, SiGe, SiC or SiO₂, and no other material's, passivant's or step's energy was checked. For GeO₂ on Ge(001), the HSE06 barrier for holes from Ge into amorphous GeO₂, as a mean over its interfaces, is 0.64 eV (16%) under the median of 3 laboratories' measurements, which span 0.9 eV. "], "members": [{"member": "a dangling bond on Ge, backed by three Ge, at H102, 1.5 Å into the Ge from interface 2, Ge(001) under GeO₂", "note": "In HSE06 and r²SCAN H195 starts on Ge128 alone, and not midway in a bond. In HSE06 and r²SCAN an atom over 5 Å away moves by over 0.4 Å between the ends, so the energies may include a change in the stack itself. In r²SCAN the program warned that an end may lie above its minimum, which would make the barrier from it too low. In r²SCAN another route's end, with the products placed otherwise, lies 0.38 eV under this one's, so the barrier from there is that much higher.", "HSE06": 1.4, "HISS": 1.53, "r²SCAN": 1.35}, {"member": "a dangling bond on Ge, backed by three Ge, at H98, 0.9 Å into the Ge from interface 1, Ge(001) under GeO₂", "note": "In HSE06 and r²SCAN H195 starts on Ge96 alone, and not midway in a bond.", "HSE06": 1.67, "HISS": 1.75, "r²SCAN": 1.61}, {"member": "a dangling bond on Ge, backed by two Ge and one O, at H99, 0.9 Å into the Ge from interface 1, Ge(001) under GeO₂", "note": "In HSE06 and r²SCAN H195 starts on Ge90 alone, and not midway in a bond.", "HSE06": 1.16, "HISS": 1.32, "r²SCAN": 1.08}], "agreement": {"margin": 0.05, "all methods": {"on_each_member's_sign": {"agree": 3, "disagree": 0}, "on_each_pair's_order": {"agree": 3, "disagree": 0}}, "HISS against HSE06": {"on_each_member's_sign": {"agree": 3, "disagree": 0}, "on_each_pair's_order": {"agree": 3, "disagree": 0}, "mean_difference": 0.123, "mean_absolute_difference_as_percent_of_the_mean_size": 8.7, "mean_absolute_difference_in_changes_between_members_as_percent_of_their_mean_size": 15.7}, "r²SCAN against HSE06": {"on_each_member's_sign": {"agree": 3, "disagree": 0}, "on_each_pair's_order": {"agree": 3, "disagree": 0}, "mean_difference": -0.0633, "mean_absolute_difference_as_percent_of_the_mean_size": 4.5, "mean_absolute_difference_in_changes_between_members_as_percent_of_their_mean_size": 5.9}}}, {"quantity": "the reaction energy, in eV", "methods_and_checks": ["Plane-wave PAW DFT, with waves that fade out about a cutoff of 510 eV and end at 561, the one k-point (¼, ¼, ¼) and 0.01 eV of Gaussian smearing. A learned potential proposed each route, and r²SCAN and HSE06 each relaxed its ends and its elastic band, unless a member's note says otherwise. The other hybrids are single points on HSE06's path, and the other functionals on r²SCAN's. Each member has its own lowest route, so the partner atoms can differ, as well as what the series changes. A route has a start and an end. Each is this route's own local minimum, with the reactants or the products side by side, and their lowest form can lie well under it. A site alone was relaxed once from the clean stack's structure, with no search for lower forms. Against 10 measured activation energies of H₂'s reaction with dangling bonds and of the H's loss, with zero-point terms, HSE06 was 0.35 eV off on average (16% of their size). That missed our marks, but beat predicting no change between like cases. The others' mean misses were: HISS 0.36 eV (17%), r²SCAN 0.39 eV (18%). At the Si and Ge of a channel, its barriers counted from H₂ in the gas were on average 0.33 eV too low (21%), and its energies to free an H atom 0.48 eV too high (18%). Some of the measured barriers count from H₂ dissolved in the oxide, which could move that first error by 0.1 eV (6%) either way. Those are all in Si, SiGe, SiC or SiO₂, and no other material's, passivant's or step's energy was checked. For GeO₂ on Ge(001), the HSE06 barrier for holes from Ge into amorphous GeO₂, as a mean over its interfaces, is 0.64 eV (16%) under the median of 3 laboratories' measurements, which span 0.9 eV. "], "members": [{"member": "a dangling bond on Ge, backed by three Ge, at H102, 1.5 Å into the Ge from interface 2, Ge(001) under GeO₂", "note": "In HSE06 and r²SCAN H195 starts on Ge128 alone, and not midway in a bond. In HSE06 and r²SCAN an atom over 5 Å away moves by over 0.4 Å between the ends, so the energies may include a change in the stack itself. In r²SCAN the program warned that an end may lie above its minimum, which would make the barrier from it too low. In r²SCAN another route's end, with the products placed otherwise, lies 0.38 eV under this one's, so the barrier from there is that much higher.", "HSE06": -0.06, "HISS": 0.15, "r²SCAN": -0.13}, {"member": "a dangling bond on Ge, backed by three Ge, at H98, 0.9 Å into the Ge from interface 1, Ge(001) under GeO₂", "note": "In HSE06 and r²SCAN H195 starts on Ge96 alone, and not midway in a bond.", "HSE06": -1.11, "HISS": -1.08, "r²SCAN": -1.12}, {"member": "a dangling bond on Ge, backed by two Ge and one O, at H99, 0.9 Å into the Ge from interface 1, Ge(001) under GeO₂", "note": "In HSE06 and r²SCAN H195 starts on Ge90 alone, and not midway in a bond.", "HSE06": -0.32, "HISS": -0.28, "r²SCAN": -0.33}], "agreement": {"margin": 0.05, "all methods": {"on_each_member's_sign": {"agree": 2, "disagree": 1}, "on_each_pair's_order": {"agree": 3, "disagree": 0}}, "HISS against HSE06": {"on_each_member's_sign": {"agree": 2, "disagree": 1}, "on_each_pair's_order": {"agree": 3, "disagree": 0}, "mean_difference": 0.0933, "mean_absolute_difference_as_percent_of_the_mean_size": 18.8, "mean_absolute_difference_in_changes_between_members_as_percent_of_their_mean_size": 17.1}, "r²SCAN against HSE06": {"on_each_member's_sign": {"agree": 3, "disagree": 0}, "on_each_pair's_order": {"agree": 3, "disagree": 0}, "mean_difference": -0.03, "mean_absolute_difference_as_percent_of_the_mean_size": 6.0, "mean_absolute_difference_in_changes_between_members_as_percent_of_their_mean_size": 5.7}}}]}